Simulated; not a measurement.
{"material": "amorphous Mg₀.₇Si₀.₃O₀.₉₅N₀.₂₄ on GaN", "family": "amorphous insulators on GaN and silicon carbide", "design": {"channel": "GaN", "host": "Mg", "guest": "Si", "share": 0.3, "nitrogen": 0.2}, "what": "band alignment of amorphous Mg₀.₇Si₀.₃O₀.₉₅N₀.₂₄ on GaN(0001)", "method": "The line-up is the mean of 10 stacks in r²SCAN, and the insulator's edges are the median of 6 vibrating cells in dielectric-dependent PBE0. All were quenched with the learned potential PET-MAD. The channel's edges are HSE06's, with spin–orbit coupling. The code is our DFT code, but for the channel's lattice and spin–orbit shift and the permittivity, which are VASP's. The interfaces are abrupt, with no interlayer. A stack has a gap if r²SCAN gives it over 0.3 eV at its one k-point. The others are averaged in, and the barriers are unsound if they are the majority. The optical permittivity is from r²SCAN in VASP.", "check_against_measurements": {"summary": "Barriers for holes were compared with 18 photoemission values from three groups, mostly of simple oxides on GaN. A change of insulator within one group's values was 0.63 eV off, against 1.03 eV for predicting no change, but among the metal oxides alone it was hardly better than predicting no change. Barriers for electrons failed the same check (1.6 eV off, no better than no change), and oxynitrides, the interface's own dipole and the other properties are unchecked.", "properties": {"barrier for holes": {"bar": "missed, with an error in a change of 0.63 eV, where 0.5 was allowed and predicting no change gives 1.03", "least_change_taken_as_resolved": "0.65 eV"}}, "failed": {"barrier for electrons": "an error in a change of 1.63 eV, against a bar of 0.50 and 1.60 for predicting no change"}}, "known_limit": "Against 12 measured cases on GaN and SiC, ten of this method's conduction edges were within about 0.8 eV, as often high as low. MgO's was about 3 eV too low, and that of an oxide of Al and Ti 1.5 eV too high. So a change in the barrier for electrons between insulators was no better than predicting none.", "caveats": ["By our own rule, a cell is partly crystallised if its cations' strongest Bragg peak is over half a perfect crystal's. Glassy ones have 0.15 to 0.4 of it, and some lie between.", "The hybrid's gaps of these glasses can miss those of real films by about 2 eV either way. Silica's is 9.9 eV against a measured 8.9 (Afanas'ev and Stesmans, 2000), and MgO's barriers on GaN are 2.3 eV for holes and 0.1 for electrons, against a measured 1.2 and 2.8 (Supardan and colleagues, 2019)."], "why_null": "On GaN, this method put the conduction edge about 3 eV too low for MgO, and 1.5 eV too high for an oxide of Al and Ti, so it gives no barrier for electrons for insulators like those.", "against_photoemission": "This very pair wasn't compared. In the check's MgO on GaN, the insulator's conduction edge over the channel's valence edge is 2.91 eV below one group's measured value, and the barrier for holes is 1.12 eV above one group's measured value. Nitrogen moves the valence edge, and this design may miss by another amount.", "percent_of_stacks_with_a_gap": 90.0, "channel_gap_ev": 3.154, "values": {"electron_barrier_ev": null, "hole_barrier_ev": 0.309, "insulator_gap_ev": 5.38, "density_g_cm3": 2.81, "optical_permittivity": 2.908}, "standard_errors_of_sampling": {"electron_barrier_ev": null, "hole_barrier_ev": 0.248, "insulator_gap_ev": 0.158, "density_g_cm3": 0.015, "optical_permittivity": 0.014}, "partly_crystallised_but_counted_with_the_rest": {"stacks": "0 of 10", "cells_of_the_glass": "0 of 6"}, "definitions": "The barrier for holes is the channel's valence edge less the insulator's, and that for electrons is the insulator's conduction edge less the channel's. By our own rule, the glass's valence edge passes over one filled level for every 20 anions, which in oxides usually puts it 0.2 to 0.7 eV under the highest, and with nitrogen can put it further. Its conduction edge passes over up to as many empty levels that are spread over fewer than ten atoms.", "run_times": ["r²SCAN and HSE06 on the channel's crystal in our DFT code (4 atoms): 11 s on 16 vCPUs (Intel Xeon).", "melt, quench and vibrations of the glass with PET-MAD, 6 runs (131 atoms): 1,173 to 3,138 s each on 4 vCPUs (AMD EPYC, Intel Xeon).", "r²SCAN relaxation of the glass in our DFT code, 6 runs (131 atoms): 105 to 505 s each on 16 vCPUs (AMD EPYC, Intel Xeon).", "levels of the glass in our DFT code, once with HSE06 and twice with dielectric-dependent PBE0, 6 runs (131 atoms): 278 to 562 s each on 16 vCPUs (AMD EPYC, Intel Xeon).", "melt and quench of the insulator on the channel with PET-MAD, 10 runs (314 atoms): 866 to 1,285 s each on 16 vCPUs (AMD EPYC, Intel Xeon).", "r²SCAN relaxation of the stack in our DFT code, 10 runs (404 atoms): 358 to 999 s each on 16 vCPUs (AMD EPYC, Intel Xeon)."]}